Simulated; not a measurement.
{"formula": "KCrSe2", "space_group": "R3m", "property": "band gap", "method": {"name": "HSE06, without phonons or spin–orbit coupling", "program": "dft", "known_error": "In our tests on 44 magnetic insulators of 3d metals, HSE06 missed the measured gap, mostly an edge of absorption, by 0.7 eV on average, and was usually too wide."}, "notes": ["The least direct gap is taken within one spin.", "HSE06's band edges were sought on its k-mesh, at points where the ground state's bands lie at or near their edges, and where its own levels pointed to a narrower gap. So a place that symmetry doesn't fix is usually taken from those bands, and is only rough.", "HSE06 can open a false gap in a magnetic chalcogenide, pnictide or intermetallic compound of V, Cr, Fe, Co or Ni that is really a metal, or make a real gap far too wide: in one of our tests three times the measured one.", "Coordinates of k are in the reciprocal axes of the conventional cell.", "The remaining notes are on the crystal's structure and ground state.", "r²SCAN can choose the wrong magnetic order, or give one to a crystal that really has none."], "caution": "The crystal's structure or ground state is in some doubt; see the notes after the results.", "values": {"band_gap_eV": 1.6, "gap_type": "indirect", "valence_top_at": "zone-boundary point k = (0, 0, 1.5)", "conduction_bottom_at": "near k = (0, 0.25, 1)", "least_direct_gap_eV": 2.12, "least_direct_gap_at": "near k = (0, 0.2, 1)"}, "structure": {"cell": {"a": 3.821, "c": 22.399}, "sites": [["K", "3a", 0, 0, 0], ["Cr", "3a", 0, 0, 0.1682], ["Se", "3a", 0, 0, 0.5613], ["Se", "3a", 0, 0, 0.7746]], "relaxed_in": "r²SCAN", "starting_structure": "a calculated one, made by putting other elements into a structure from the Materials Project or the Crystallography Open Database and relaxing it with the learned potential PET-OMat"}, "ground_state": {"method": "r²SCAN", "program": "dft", "energy_above_hull_meV_per_atom": 7, "band_gap_eV": 1.23, "magnetic_order": "ferromagnetic", "kind_of_order_is_decided_in_this_method": false}, "notes_on_the_results": {"notes": ["Both edges belong to the majority spin.", "The remaining notes are on the crystal's structure and ground state.", "The crystal lies 7 meV per atom above another structure of this formula, one built by analogy with a form of NaCrSe₂, in space group R-3m.", "The magnetic order is undecided, since the lowest states are too close to rank with confidence.", "The gap depends on the order: in r²SCAN and on the same k-points, another state, with opposed spins and no net moment, has a gap that is 0.15 eV wider."]}, "run_times": {"this_property": ["HSE06 single point with band energies (4 atoms, 100 k-points, bands at 4 k-points, spin-polarised): 24 s on 16 vCPUs (Intel Xeon).", "PBEsol+U single point (4 atoms, 32 k-points, spin-polarised): 6 s on 4 vCPUs (Intel Xeon).", "HSE06 single point (4 atoms, 100 k-points, spin-polarised): 14 s on 16 vCPUs (Intel Xeon).", "Together these used 11 vCPU-minutes."]}}